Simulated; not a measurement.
{"formula": "Sc3RhCu", "space_group": "Cmcm", "property": "plasma frequency and Fermi velocity", "method": {"name": "r²SCAN", "program": "The DFT code and BoltzTraP2 26.3.1", "known_error": "In our tests on 28 metals, its plasma frequencies missed the measured ones by 13% in the median and were mostly too high, most of all in the magnets Fe and FeSn, at 1.7 and 2.6 times the measured."}, "notes": ["BoltzTraP2 interpolated the bands from 484 irreducible k-points. The sums over the Fermi surface are at 300 K, without spin–orbit coupling. The plasma frequency is Drude's, unscreened. All electrons are taken to have one mean free path λ, which isn't calculated. Correlations that make electrons heavier are left out."], "values": {"plasma_frequency_eV": 3.66, "rms_fermi_velocity_1e5_m_per_s": 3.69, "resistivity_times_mean_free_path_1e-16_ohm_m2": 14.4, "lowest_plasma_frequency_eV": 3.18, "highest_plasma_frequency_eV": 4.01, "resistivity_times_mean_free_path_along_best_axis_1e-16_ohm_m2": 12.4, "resistivity_times_mean_free_path_along_worst_axis_1e-16_ohm_m2": 17.9}, "structure": {"cell": {"a": 4.57, "b": 17.911, "c": 4.569}, "sites": [["Sc", "4c", 0, 0.0723, 0.25], ["Sc", "4c", 0, 0.2497, 0.25], ["Sc", "4c", 0, 0.4271, 0.25], ["Rh", "4c", 0, 0.842, 0.25], ["Cu", "4c", 0, 0.6601, 0.25]], "relaxed_in": "r²SCAN", "starting_structure": "a calculated one from the Alexandria database"}, "ground_state": {"method": "r²SCAN", "program": "dft", "energy_above_hull_meV_per_atom": 47, "magnetic_order": "none"}, "notes_on_the_results": {"notes": ["The plasma frequency is 4.01 eV along c, 3.73 along a and 3.18 along b, with a root mean square of 3.66. On their own k-mesh, these sums have 0.70 states per eV and atom at the Fermi level.", "The resistivity times λ is 12.4 × 10⁻¹⁶ Ω m² along c, 14.0 along a and 17.9 along b, with a harmonic mean of 14.4."]}, "run_times": {"this_property": ["r²SCAN single point with band energies, 5 runs (10 atoms, 280 k-points): from 9 s (bands at 79 k-points) to 26 s (bands at 320 k-points) on 16 vCPUs (AMD EPYC), summing to 86 s.", "BoltzTraP2, band interpolation and Boltzmann transport, 3 runs (10 atoms, 7 bands): from 3 s (79 irreducible k-points) to 5 s (484 irreducible k-points) on 4 vCPUs (AMD EPYC), summing to 11 s.", "Together these used 24 vCPU-minutes."]}}